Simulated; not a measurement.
{"formula": "Nb4FeP", "space_group": "P4/mcc", "property": "surface energy and work function", "of": {"face": "(1 0 0)", "termination": "half a plane of P, with Nb at 1.00 Å beneath it as cut"}, "method": {"name": "r²SCAN on a slab", "program": "dft", "known_error": "In our r²SCAN tests on four faces of Fe and Ni, work functions were 0.25 to 1.0 eV too low, and Fe's mean surface energy matched measurement; other magnets' are untested."}, "notes": ["The slab was started in the crystal's magnetic order, and no other was tried at the face.", "The surface stress is rough: in our test on one face of a metal, it went from 0.8 to 1.9 N/m with the mesh and the thickness.", "The moments are sizes, for each element's outermost atoms, however deep those lie. Each is within a sphere whose radius is about 0.4 of its atom's shortest bond, so a change in that bond at the face changes the value by that alone.", "The cut leaves half of one plane on each side, and a face that ends in a whole plane can have very different values.", "The cut breaks 32.5 Nb–Nb (2.83 to 3.27 Å), 26.0 Nb–P (2.63 Å) and 6.5 P–P (2.50 Å) bonds per nm², for the two new faces together.", "The slab is bare and stoichiometric. A learned potential (PET-OMat) chose its cut and starting positions, from which r²SCAN relaxed it. A reconstruction may have been missed, and no other thickness was tried.", "The remaining notes are on the crystal's structure and ground state.", "r²SCAN puts the magnetic metals Cr, Fe and Co too low in energy beside many of their compounds, so one that has been made can seem unstable, most of all where that element is among its competing phases.", "r²SCAN can give a metal moments that are too large, or that the real one lacks, and can choose the wrong order."], "structure": {"cell": {"a": 6.168, "c": 4.992}, "sites": [["Nb", "8m", 0.1622, 0.3378, 0], ["Fe", "2a", 0, 0, 0.25], ["P", "2c", 0.5, 0.5, 0.25]], "relaxed_in": "r²SCAN", "starting_structure": "a calculated one from the Materials Project", "slab": {"atoms": 48, "thickness_A": 12.3, "surface_cell": {"a": 4.99, "b": 12.34, "gamma": 90.0}}}, "values": {"surface_energy_J_per_m2": 2.15, "work_function_eV": 4.12, "tensile_surface_stress_averaged_over_directions_N_per_m": 0.8, "outer_atoms_move_out_from_slab_middle_A": {"P": -0.25}, "moment_within_spheres_of_topmost_atoms_μB": {"Fe": 1.55}, "their_moment_within_spheres_in_the_crystal_μB": {"Fe": 1.83}}, "ground_state": {"method": "r²SCAN", "program": "dft", "energy_above_hull_meV_per_atom": 131, "magnetic_order": "ferromagnetic"}, "run_times": {"this_property": ["The learned potential PET-OMat, first guess at the structure, which DFT may not use (12 atoms): 7 s on 4 vCPUs (AMD EPYC).", "The learned potential PET-OMat, screening and relaxations of candidate slabs, 4 runs: from 66 s (at most 96 atoms, 1 face) to 2.2 min (at most 96 atoms, 12 faces) on 16 vCPUs (AMD EPYC), summing to 6.5 min.", "r²SCAN relaxation in a fixed cell, 2 runs (spin-polarised, cell with vacuum): 2.0 min (48 atoms, 24 k-points, 5 steps) and 3.5 min (36 atoms, 36 k-points, 7 steps) on 16 vCPUs (AMD EPYC).", "r²SCAN single point, 2 runs (spin-polarised): 5 s (24 atoms, 605 k-points) and 7 s (48 atoms, 55 k-points, cell with vacuum) on one H100 GPU.", "r²SCAN single point, 2 runs (spin-polarised): 53 s (12 atoms, 1,053 k-points) and 4.2 min (36 atoms, 81 k-points, cell with vacuum) on 4 vCPUs.", "r²SCAN relaxation in a fixed cell, 4 runs (spin-polarised, cell with vacuum): from 1.9 min (36 atoms, 40 k-points, 7 steps) to 14 min (72 atoms, 18 k-points, 10 steps) on 16 vCPUs (AMD EPYC), summing to 26 min.", "r²SCAN single point, 6 runs (spin-polarised): from 58 s (12 atoms, 1,155 k-points) to 10 min (72 atoms, 45 k-points, cell with vacuum) on 16 vCPUs (AMD EPYC), summing to 21 min.", "Together these used 16 vCPU-hours and 12 s of an H100.", "These runs were for 6 cuts of its faces together."]}}